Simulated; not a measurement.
{"material": "amorphous W₇₄B₂₆", "nominal_atomic_percent": {"B": 26.0, "W": 74.0}, "how_its_cells_were_made": "The learned potential PET-MAD-S 1.6 cooled 6 melts of about 100 atoms (starting temperature 4500 K) at 120 K/ps, with its pressure corrected to DFT's, to 45% of their starting temperature, and then to 300 K in a few ps. VASP, in r²SCAN at one k-point, without spin, then relaxed each glass's atoms and volume at 0 K. So fast a quench leaves more disorder than a real glass has, and the composition may really crystallise or unmix.", "cells": 6, "density": {"method": "The volume that VASP's r²SCAN gave after the learned potential's quench.", "known_error": "Against 31 measured amorphous metals it was 3% high on average, and its root-mean-square error in a change was 9%.", "g_per_cm3": 16.9}, "resistivity": {"method": "Calculated by the Kubo–Greenwood formula, in r²SCAN without spin, by our plane-wave PAW DFT code, at 500 eV on a shifted 3×3×3 mesh. The formula's delta function is broadened to a half-width of 0.1 eV at 1/e of its height. The cells' conductivities are averaged over the axes and then over the cells. The structure is VASP's relaxed one, with no thermal motion, so the temperature enters only by the Fermi function. Spin–orbit coupling, localisation beyond the cell, and a real sample's impurities, voids and surfaces are left out.", "known_error": "It narrowly missed our bar on 93 measured amorphous metals with under 40% of Mn, Fe and Co. It was about 10% low on average, and the root-mean-square error of the logarithm was 26% (32% among films), against 53% for one constant. By a split made afterwards, the 71 that are based on transition metals give 21% against 28%, with 83% of clearly different pairs in the right order, where our bar is 85%. All ten that measure over 300 µΩ cm came out at 0.4 to 0.7 of that. Only one of the 93 held nitrogen, and none was a boride or phosphide of an early transition metal.", "numerical_tests": "In tests on other cells, a 4×4×4 mesh moved seven resistivities by −2 to +7%. In PBEsol, 200 atoms moved three glasses' by about 1%, and raised a better conductor's by 19%. Our own sum on VASP's matrix elements agreed within 3% in three cells, in r²SCAN and PBEsol.", "cautions": ["Some of these results are doubtful; see the notes after them."], "at_300_k_microohm_cm": 160.0, "its_standard_error_over_the_cells": 3.0, "by_cell_microohm_cm": {"1": 160.0, "2": 164.0, "3": 163.0, "4": 147.0, "5": 170.0, "6": 157.0}, "at_other_broadenings_microohm_cm": {"0.05 eV": 172.0, "0.2 eV": 155.0, "0.4 eV": 150.0}, "notes_on_the_results": {"cautions": ["In cells 1, 2 and 5, the program found no broadening at which the conductivity is level at 300 K.", "Among the checked alloys that were calculated at 100 to 200 µΩ cm, one constant did as well as this method (22%), so a small difference from another such alloy may not be real."]}}, "thermal_conductivity": {"method": "The electrons' part is from the same Kubo–Greenwood sums, in r²SCAN without spin, by our plane-wave PAW DFT code. The vibrations' part is by the harmonic theory of Allen and Feldman, in r²SCAN without spin, by our plane-wave PAW DFT code. That relaxed the atoms of cells 1 and 2 again, and found the force constants by perturbation theory, at 500 eV and Γ with the levels smeared by 0.2 eV. They were interpolated to 4×4×4 wavevectors, and the theory's delta function was given a standard deviation of 0.54 to 0.55 meV. The structure is frozen at every temperature. Anharmonicity and the long free paths of sound waves are left out.", "known_error": "It failed our check on 17 totals from laboratories, with a root-mean-square error of the logarithm of 44%, against 42% for a guess from one resistivity for all. Without one paper's three Fe–Sn films, whose values are indirect, those are 27 and 39%. By a split made afterwards, the seven non-magnetic ones, all bulk glasses of Zr or Pd, give 9 and 15%, but are too few to judge by. The electrons' part has the resistivity's error. In five non-magnetic glasses the vibrations' part was 0.4 to 0.8 of what the measured total leaves after the Wiedemann–Franz law. Only room temperature was compared.", "total_at_300_k_w_per_m_k": 5.23, "electrons_part_at_300_k_w_per_m_k": 4.67, "their_lorenz_number_v2_per_k2": 2.49e-08, "vibrations_part_at_300_k_w_per_m_k": 0.56, "total_by_temperature_w_per_m_k": {"100 K": 1.98, "150 K": 2.81, "200 K": 3.62, "250 K": 4.43, "300 K": 5.23, "400 K": 6.82, "500 K": 8.42, "600 K": 10.0}}, "thermopower": {"method": "The same Kubo–Greenwood sums, in r²SCAN without spin, by our plane-wave PAW DFT code.", "known_error": "It isn't converged in the mesh or the broadening, and halving or doubling that flipped its sign in about a third of 270 alloys. In three papers' nine glasses, eight of them based on Ca or Ga, its sign was right, and its root-mean-square error was 4 µV/K, against 6 for guessing zero. It didn't follow their changes with composition.", "at_300_k_microvolt_per_k": -2.5, "its_standard_error_over_the_cells": 1.0, "at_other_broadenings_microvolt_per_k": {"0.05 eV": -5.0, "0.2 eV": -1.3}}, "density_of_states": {"method": "Our sums over the same levels, in r²SCAN without spin, by our plane-wave PAW DFT code, each broadened by exp(−x²/s²) with s = 0.15 eV, and counting both spins.", "known_error": "It wasn't checked against measurements. A measured Sommerfeld coefficient is larger than the bare one, by the electrons' coupling to vibrations and spins.", "at_the_fermi_level_per_ev_and_atom": 0.48, "bare_sommerfeld_coefficient_mj_per_k2_and_mole_of_atoms": 1.1, "by_depth_below_the_fermi_level_per_ev_and_atom": {"0.5 eV": 0.53, "1 eV": 0.61, "1.5 eV": 0.72, "2 eV": 0.81, "2.5 eV": 0.89, "3 eV": 0.91, "3.5 eV": 0.92, "4 eV": 0.85, "4.5 eV": 0.7, "5 eV": 0.55, "5.5 eV": 0.47, "6 eV": 0.4, "6.5 eV": 0.37, "7 eV": 0.3, "7.5 eV": 0.14, "8 eV": 0.12}}, "thermodynamics": {"method": "Our harmonic sums over the modes of cells 1 and 2, in r²SCAN without spin, by our plane-wave PAW DFT code, at constant volume and with no part for electrons or spins.", "known_error": "They weren't checked against measurements. They leave out anharmonicity, expansion, the glass transition and the configurational entropy.", "heat_capacity_j_per_g_k": {"100 K": 0.0975, "150 K": 0.122, "200 K": 0.137, "250 K": 0.147, "300 K": 0.155, "400 K": 0.164, "500 K": 0.169, "600 K": 0.172}, "vibrational_entropy_at_300_k_j_per_k_and_mole_of_atoms": 29.7, "zero_point_energy_mev_per_atom": 45.8}, "run_times": ["r²SCAN ground state and Kubo–Greenwood sums in our DFT code, 6 runs (100 atoms): 148 to 202 s each on 16 vCPUs (AMD EPYC).", "r²SCAN relaxation, perturbation theory and Allen–Feldman sums in our DFT code, 2 runs (100 atoms): 570 to 637 s each on 16 vCPUs (AMD EPYC)."]}